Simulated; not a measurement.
{"material": "amorphous In₁₂Te₈₈", "family": "selector and phase-change alloys", "design": {"base": "Te", "second": "In", "second_percent": 12, "third": null, "third_percent": 0, "fourth": null, "fourth_percent": 0}, "nominal_atomic_percent": {"In": 12.0, "Te": 88.0}, "method": "One cell of this glass. A learned potential (a NEP) made a melt of about 100 atoms at 1400 K. The DFT code then cooled it on r²SCAN+rVV10's own forces, from 1200 to 300 K at 14 K/ps under 0.3 GPa, at Γ, with large-core PAW datasets, a cutoff of 300 eV, a smearing of 0.15 eV, steps of 12 fs and a loose convergence of the electrons. It then relaxed the atoms and the volume at 0 K, with its usual datasets. One cell's values scatter about the glass's. The load was chosen to bring six trial glasses near their measured densities when a learned potential cooled them. So fast a quench leaves more disorder than a real glass has, and the composition may really crystallise or unmix. The DFT code calculated the cells in r²SCAN+rVV10 at Γ, without spin. A cell counts as relaxed if no force is over 0.15 eV/Å. A learned potential proposes how the ions follow a strain or a field, and directions in which it slides are pinned. That can leave one cell's modulus a fifth too high. The moduli are Voigt's averages, an upper bound. Neighbours are counted within 0.4 Å of the sum of their covalent radii but not across four-membered rings, and their means are over the atoms. The mean bond length averages each kind of bond's median. The formation energy is from the elements' crystals, in the same build and at the same cutoff but on their own k-meshes, with no correction. The electrons' responses are plain r²SCAN's. ε∞ and the Born charges are by perturbation theory, on a shifted 2×2×2 mesh. The spectrum is the DFT code's, of independent electrons on a 2×2×2 mesh, with the empty bands raised by HSE06's shift. Tauc's line is fitted where α is 100,000 to 400,000 per cm. The index is at 1550 nm, from that spectrum alone. The index leaves out the defects' absorption, below the Tauc gap or under 0.25 eV in r²SCAN. From that cut up to the foot of the range of Tauc's fit, or to 0.2 eV above the cut if that is higher, ε₂ is capped by a curve of Tauc's form, (1 − cut/E)², which is scaled to meet the spectrum there, so that ε₂ falls to zero with no step. That shape is a choice. The cut, and the share of ε₂ that the cap keeps, are the whole glass's. A nearly gapless cell's index can be a fifth from the others'. In plain r²SCAN this cell's gap is 0.75 eV at Γ, but 0.52 eV on the spectrum's mesh, so a gap at Γ overstates its band gap.", "check_against_measurements": "None of these values has been checked against measurements.", "atoms_in_the_cell": {"In": 12, "Te": 88}, "density_g_per_cm3": 5.67, "youngs_modulus_gpa": null, "mean_coordination": 2.6, "mean_bond_length_angstrom": 2.844, "formation_energy_ev_per_atom": -0.007, "static_dielectric_constant": 35.575, "refractive_index": 4.449, "tauc_gap_ev": 0.764, "bulk_modulus_gpa": null, "shear_modulus_gpa": null, "electronic_dielectric_constant": 16.861, "hse06_gap_between_levels_at_gamma_ev": 1.025, "failures": [], "structure_relaxed_by_dft": {"cubic_cell_side_angstrom": 15.456, "positions_angstrom": {"In": [[1.79, 13.771, 13.105], [7.813, 1.515, 4.837], [4.352, 8.682, 10.899], [1.839, 4.538, 9.4], [8.009, 13.762, 13.049], [11.801, 14.398, 3.456], [12.641, 10.666, 3.008], [11.469, 14.162, 12.353], [7.221, 10.544, 0.329], [14.901, 12.259, 5.638], [2.544, 12.797, 7.034], [8.813, 1.953, 13.877]], "Te": [[3.545, 14.443, 9.061], [5.901, 7.882, 13.1], [11.858, 8.145, 9.565], [6.01, 13.358, 11.145], [3.767, 3.476, 12.823], [7.707, 10.029, 13.099], [5.903, 12.767, 1.544], [15.223, 10.332, 14.815], [9.34, 0.399, 11.541], [11.633, 12.553, 9.993], [6.317, 9.552, 9.058], [9.001, 14.301, 4.16], [10.321, 1.282, 8.498], [7.445, 1.215, 7.717], [8.18, 14.341, 1.522], [0.321, 11.5, 8.29], [13.57, 1.215, 6.143], [4.847, 11.306, 6.61], [7.586, 6.625, 1.842], [12.785, 6.272, 6.062], [9.052, 6.307, 14.984], [5.21, 7.547, 5.136], [10.727, 1.505, 0.466], [8.748, 2.587, 2.106], [11.181, 8.676, 1.499], [13.448, 0.449, 13.369], [12.397, 13.429, 6.113], [15.407, 0.693, 1.706], [10.904, 6.379, 11.542], [9.991, 4.926, 3.391], [7.741, 4.5, 13.39], [0.257, 4.478, 11.684], [12.278, 2.932, 13.24], [2.63, 3.894, 3.345], [11.414, 10.76, 5.6], [2.164, 12.441, 2.19], [10.07, 3.876, 10.036], [2.272, 7.271, 14.271], [0.649, 3.364, 1.491], [13.319, 10.104, 10.986], [13.29, 6.824, 13.917], [1.376, 2.163, 13.363], [4.22, 2.056, 6.44], [4.123, 12.142, 13.016], [5.096, 0.716, 3.888], [4.863, 2.883, 2.13], [14.713, 12.486, 13.068], [10.154, 12.484, 14.211], [3.872, 5.178, 14.999], [0.469, 4.278, 6.996], [12.986, 3.907, 10.535], [8.529, 4.416, 7.253], [9.022, 7.161, 7.583], [9.301, 10.604, 2.186], [8.606, 12.377, 7.103], [8.985, 11.42, 9.66], [7.762, 7.349, 10.15], [10.788, 7.61, 4.757], [12.119, 9.327, 14.202], [5.792, 4.663, 9.924], [7.124, 4.396, 4.81], [2.328, 0.091, 15.227], [13.058, 12.926, 1.517], [3.907, 2.582, 9.398], [6.449, 0.324, 14.545], [14.92, 9.7, 4.434], [0.126, 8.156, 11.051], [3.884, 6.551, 8.998], [5.457, 8.454, 1.143], [14.842, 7.676, 8.282], [12.399, 5.268, 1.907], [2.075, 10.191, 11.372], [1.938, 8.616, 7.418], [14.274, 5.1, 3.942], [13.391, 1.378, 9.293], [1.328, 1.699, 6.357], [5.299, 0.589, 11.964], [13.023, 1.458, 3.341], [15.405, 6.999, 0.339], [1.323, 15.272, 10.579], [1.399, 14.085, 4.827], [5.448, 9.915, 3.683], [2.541, 6.994, 5.179], [6.211, 13.874, 7.068], [2.497, 10.842, 15.29], [11.051, 2.828, 6.248], [2.178, 10.041, 3.575], [14.663, 13.917, 9.315]]}}, "notes_on_the_results": {"why_null": "Values of youngs_modulus_gpa, bulk_modulus_gpa and shear_modulus_gpa that aren't known to be sound are left out."}, "run_times": ["melt and quench on a learned NEP in LAMMPS, and an anneal on PET-MAD-S 1.6, of which only 4 hot melts are used here, 6 runs (100 atoms): 695 to 1,395 s each on 4 vCPUs (AMD EPYC, Intel Xeon).", "r²SCAN+rVV10 dynamics in the DFT code, for one of a quench's four stages, 16 runs (100 atoms): 155 to 259 s each on one H100.", "r²SCAN+rVV10 relaxation, 4 runs (100 atoms): 211 to 1,455 s each on 8 vCPUs (AMD EPYC, Intel Xeon).", "r²SCAN optical spectrum and HSE06 levels in the DFT code, 4 runs (100 atoms): 132 to 461 s each on 16 vCPUs (AMD EPYC, Intel Xeon).", "r²SCAN+rVV10 elastic constants in the DFT code, with the ions' moves proposed by the learned potential PET-MAD-S 1.6, 4 runs (100 atoms): 158 to 306 s each on 16 vCPUs (AMD EPYC).", "r²SCAN response to a field in the DFT code, 2 runs (100 atoms): 29 to 40 s each on one H100.", "r²SCAN+rVV10 force constants in the DFT code, along moves proposed by the learned potential PET-MAD-S 1.6, 2 runs (100 atoms): 119 to 272 s each on 16 vCPUs (AMD EPYC, Intel Xeon)."]}